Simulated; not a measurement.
{"what": "the O 1s, Zr 3d and Hf 4f XPS lines at a defect", "defect": "interstitial H", "place": "4.5 Å into the amorphous Hf₀.₅Zr₀.₅O₂ from interface 1, amorphous Hf₀.₅Zr₀.₅O₂ under amorphous SiO₂", "stack": "amorphous Hf₀.₅Zr₀.₅O₂ on amorphous SiO₂", "series": ["XPS lines: interstitial H beside site 189 in a stack of amorphous HfO₂ on amorphous SiO₂, and in stacks of the same bonding, by the share of Zr among Hf and Zr"], "model": "The clean cell has 225 atoms and is 11.0 × 11.0 Å in the plane. It repeats 12 Å of amorphous Hf₀.₅Zr₀.₅O₂ and 12 Å of amorphous SiO₂, with no vacuum. The periodic stack has 12 Å of amorphous Hf₀.₅Zr₀.₅O₂ and 12 Å of amorphous SiO₂, with two abrupt interfaces and no hydrogen. Both glasses were melted and quenched together, with walls to keep their cations from mixing, on the learned potential NEP89, and then annealed on the learned potential PET-MAD, while a restraint kept the layers from polarising along the normal. This one was chosen from 12 that r²SCAN relaxed, by their energies, gaps, built-in fields and odd coordinations. It was made with Hf, of which Zr then replaced half. r²SCAN aged it by keeping whichever of 483 local disturbances lowered it, and relaxed its atoms and its period at a fixed area. It is one model of many possible local structures.", "method": "XPS binding energies by ΔSCF in VASP 6.6.1, with plane waves to 420 eV and PAW potentials, in the screened hybrid HSE06, the meta-GGA r²SCAN and the GGA PBEsol, each self-consistent. A binding energy is the total energy with one core electron taken from one atom, less the ground state's, with the atoms held. The valence electrons relax about the hole. The hole is spherical and has no spin, and the other core electrons are frozen, so there are no multiplets, spin–orbit splittings, satellites or widths. The structures were relaxed beforehand in our DFT code's HSE06. The runs have the one k-point (¼, ¼, ¼). The electron leaves the cell, and the hole's periodic images are removed by this study's own solution of Komsa and Pasquarello's model, with the layers' calculated optical permittivities. That leaves a lone hole at its nearest interface, with the thick layer on each side going on for ever, and with any layer of under 8.5 Å between them as it is. No layer has free carriers. The defect has the lowest form that a search found near its site, from starts that were built by rule or proposed by learned potentials. It's named as it was built, and its bonds show what it became. Only a few of the added and near atoms have a hole. Most near ones were picked for a bond to an added atom or for the largest change of their potential in our DFT code, so they aren't typical. Each charge has the spin that a search for lower electronic states found in our DFT code, and keeps it with the hole. Of the charges that stayed at the defect, those given are up to three that HSE06 has lowest as the Fermi level crosses the gap of amorphous Hf₀.₅Zr₀.₅O₂, with the one at its top, and the neutral one of a bare O vacancy. None under −4 was tried, and those over +4 only for some impurities and added protons. The defect's own images are removed by that model too, with static permittivities, and its cell is lined up with the clean stack at the far atoms. The PAW files are H, Hf_sv_GW, O, Si_GW and Zr_sv. VASP's warning from BRMIX comes once, as a charged cell's run starts from neutral atoms' densities, and is harmless there. Where mixing didn't settle, a run went on by direct minimisation, and any error from FEXCP is that first try's.", "known_errors": "Against measurements, this study's HSE06 values (r²SCAN's at metals) were off on average by 0.32 eV (28.4%) in 55 shifts of atoms at interfaces or defects (with the right sign in 50 of the 51 of 0.3 eV or more), 0.33 eV (12.1%) in 16 shifts between layers (with the right sign in 16 of the 16 of 0.3 eV or more) and 0.42 eV (42% of a typical shift of 1 eV) in 38 lines counted from another element's or from a metal's Fermi level. Our marks are 25% with nine right signs in ten for each of the first two groups, and 0.5 eV for the third. By those, the first misses. Without GeO₂'s values, whose miss led us to change Ge's PAW file, the first group was 0.29 eV (26.6%) off, and the first misses. 49 more measured values have no calculated one. A measured peak's assignment to a bonding is itself often inferred, and some were measured on another shell, as Ga's and Ge's 3d. Of the shifts in the first two groups, O's 12 were 0.50 eV (32.1%) off. As a test of the frozen core, HSE06's shifts between gas molecules were set against all-electron ΔSCF in PySCF: O 1s was, on average over 15 shifts, 0.02 eV (1%) off; Zr 3d was, in one shift, 0.09 eV (4%) too large; Hf 4f was, on average over 3 shifts, 0.29 eV (21%) too large. In r²SCAN, a cell of twice the area moved six shifts in three clean stacks by up to 0.04 eV (4% of a shift of 1 eV), and a 4 × 4 mesh of k-points by up to 0.01. A shift between two layers includes this model's interface dipole. Its error can only be judged from the band offsets, which have the functional's own error too. Over this study's defects the size checks average 0.02, 0.03 and 0.07 eV at charges 0, ±1 and ±2 (about 9, 3 and 6% of the initial-state changes), though far-reaching forms have none. At ±3 and ±4, where few have one, the correction for the defect's images averages 0.4 eV (25%). No higher charge has one, so those are the least sure. ", "notes": ["With the defect in charge −2, 9 bonds beyond the defect's own atoms have formed or broken, so the changes include a rearrangement of the stack.", "In HSE06, r²SCAN and PBEsol the hole on Hf8 in charge −2 moves the unpaired electrons among the defect's atoms, which is counted in its screening, though sudden photoemission need not do that.", "An unpaired electron splits the lines of the atoms that it lies on, and the values are of the mean.", "No value is given where the hole pulls an empty level under the filled ones, and draws electrons into it, which sudden photoemission need not do. That is so in r²SCAN and PBEsol for O189 in charge +2 and O119 in charge +2, and in PBEsol for Zr9 in charge +2 and Hf8 in charge +2."], "conventions": "A shift is positive where the binding energy is higher, and counts from a layer's mean line in the clean stack: O 1s, Zr 3d and Hf 4f from that of the amorphous Hf₀.₅Zr₀.₅O₂. A mean line is that of the layer's regular inner atoms, with their mean initial state and the mean screening of up to three of them. A shift's initial-state part is that of the core's Kohn–Sham level in the ground state, and its final-state part is the rest, which comes from how the hole is screened. Each binding energy is calculated as a difference from the same line in a gas, and put on an absolute scale by the measured O 1s at 539.9 eV in H₂O (as given in Huang, J. Chem. Theory Comput., 20, 7990, 2024). A shift uses no measured value. The valence edge of amorphous Hf₀.₅Zr₀.₅O₂ is its bulk's, at the layer's middle in the clean stack, in each functional's own bands, and a crystal's includes spin–orbit coupling. Its distance from this cell's last filled level is our DFT code's, with r²SCAN's for PBEsol. A measurement from the Fermi level is higher by that level's height over the edge. An IAO charge is an atom's charge in our DFT code's intrinsic atomic orbitals, in HSE06, without the hole. Atoms keep their numbers in the clean stack. A depth counts from the plane that divides two layers, which an interface's own atoms can lie on either side of. Interface 1 is amorphous Hf₀.₅Zr₀.₅O₂ under amorphous SiO₂. Interface 2 is amorphous Hf₀.₅Zr₀.₅O₂ over amorphous SiO₂. Added atoms follow the last. A change is an atom's binding energy with the defect, less its own in the clean stack. Places in Å count from the defect's centre, with z across the layers. In the model of the images the defect is three Gaussian charges of either sign, at that centre and 4 Å above and below it, which add up to its own and are fitted to the far atoms' levels. A size check is what a cell of twice the area, relaxed again, would add to a line's initial-state part, going by the potential at that atom in our DFT code's HSE06. The values don't include it.", "mean_lines_of_the_clean_stack": [{"line": "Hf 4f", "layer": "amorphous Hf₀.₅Zr₀.₅O₂", "inner_atoms": 11, "of_which_a_hole_counts_in_the_mean": 3, "shift_eV": "the zero", "Hf 4f binding energy from the valence edge of amorphous Hf₀.₅Zr₀.₅O₂, less that of gaseous HfF₄ from the vacuum, eV": {"HSE06": -11.49, "r²SCAN": -10.7, "PBEsol": -10.43}, "standard_deviation_of_their_initial_state_shifts_in_PBEsol_eV": 0.23, "slope_of_the_layer's_initial_state_shifts_along_z_in_PBEsol_eV_per_nm": -0.23, "part of the line that is screening by the other layers, in the continuum model, eV": 0.06}, {"line": "Zr 3d", "layer": "amorphous Hf₀.₅Zr₀.₅O₂", "inner_atoms": 13, "of_which_a_hole_counts_in_the_mean": 3, "shift_eV": "the zero", "Zr 3d binding energy from the valence edge of amorphous Hf₀.₅Zr₀.₅O₂, less that of gaseous ZrF₄ from the vacuum, eV": {"HSE06": -11.94, "r²SCAN": -11.13, "PBEsol": -10.84}, "standard_deviation_of_their_initial_state_shifts_in_PBEsol_eV": 0.23, "slope_of_the_layer's_initial_state_shifts_along_z_in_PBEsol_eV_per_nm": -0.23, "part of the line that is screening by the other layers, in the continuum model, eV": 0.05}, {"line": "O 1s", "layer": "amorphous Hf₀.₅Zr₀.₅O₂", "inner_atoms": 40, "of_which_a_hole_counts_in_the_mean": 3, "shift_eV": "the zero", "O 1s binding energy from the valence edge of amorphous Hf₀.₅Zr₀.₅O₂, eV": {"HSE06": 527.39, "r²SCAN": 528.1, "PBEsol": 528.52}, "standard_deviation_of_their_initial_state_shifts_in_PBEsol_eV": 0.25, "slope_of_the_layer's_initial_state_shifts_along_z_in_PBEsol_eV_per_nm": -0.23, "part of the line that is screening by the other layers, in the continuum model, eV": 0.05}, {"line": "O 1s", "layer": "amorphous SiO₂", "inner_atoms": 34, "of_which_a_hole_counts_in_the_mean": 3, "shift_eV": {"HSE06": 1.87, "r²SCAN": 1.94, "PBEsol": 1.84}, "O 1s binding energy from the valence edge of amorphous Hf₀.₅Zr₀.₅O₂, eV": {"HSE06": 529.26, "r²SCAN": 530.05, "PBEsol": 530.36}, "standard_deviation_of_their_initial_state_shifts_in_PBEsol_eV": 0.18, "slope_of_the_layer's_initial_state_shifts_along_z_in_PBEsol_eV_per_nm": -0.12, "part of the line that is screening by the other layers, in the continuum model, eV": -0.1}], "the_same_atoms_in_the_clean_stack": [{"atom": "O189", "place": "5.6 Å into the amorphous Hf₀.₅Zr₀.₅O₂ from interface 1", "bonds_angstrom": {"Zr37": 2.026, "Zr33": 2.111, "Zr7": 2.118}, "bond_angles_degrees": [96, 104, 140], "iao_charge": -0.76, "O 1s shift, eV": {"HSE06": -0.41, "r²SCAN": -0.39, "PBEsol": -0.37}, "parts_of_PBEsol's_shift_eV": {"initial_state": -0.32, "final_state": -0.05}}, {"atom": "O119", "place": "4.4 Å into the amorphous Hf₀.₅Zr₀.₅O₂ from interface 1", "bonds_angstrom": {"Hf34": 2.005, "Hf18": 2.033, "Hf6": 2.189}, "bond_angles_degrees": [96, 108, 117], "iao_charge": -0.73, "O 1s shift, eV": {"HSE06": -0.41, "r²SCAN": -0.37, "PBEsol": -0.35}, "parts_of_PBEsol's_shift_eV": {"initial_state": -0.45, "final_state": 0.1}}, {"atom": "Zr9", "place": "6.0 Å into the amorphous Hf₀.₅Zr₀.₅O₂ from interface 1", "bonds_angstrom": {"O160": 2.02, "O163": 2.044, "O56": 2.047, "O184": 2.076, "O113": 2.137, "O204": 2.528}, "iao_charge": 1.63, "Zr 3d shift, eV": {"HSE06": 0.27, "r²SCAN": 0.24, "PBEsol": 0.23}, "parts_of_PBEsol's_shift_eV": {"initial_state": 0.27, "final_state": -0.04}}, {"atom": "Hf8", "place": "3.3 Å into the amorphous Hf₀.₅Zr₀.₅O₂ from interface 1", "bonds_angstrom": {"O193": 1.98, "O163": 2.057, "O100": 2.074, "O91": 2.082, "O220": 2.105, "O69": 2.155}, "iao_charge": 1.51, "Hf 4f shift, eV": {"HSE06": -0.25, "r²SCAN": -0.24, "PBEsol": -0.23}, "parts_of_PBEsol's_shift_eV": {"initial_state": -0.34, "final_state": 0.11}}], "with_the_defect": [{"charge": "+2", "net_spin_moment_mu_B": 1, "hirshfeld_spins_in_dft's_HSE06": {"O80": 0.2, "O107": 0.68}, "Fermi levels at which our DFT code's HSE06 has it lowest of the charges that stayed at the defect, in eV over the valence edge of amorphous Hf₀.₅Zr₀.₅O₂ where that layer comes nearest, in a gap of 5.31 eV": [0.0, 0.24], "place": "5.0 Å into the amorphous Hf₀.₅Zr₀.₅O₂ from interface 1", "new_bonds_angstrom": {"O189–H226": 0.97}, "atoms_with_a_hole": [{"atom": "O189", "which": "bonded to the added H", "place": "5.4 Å into the amorphous Hf₀.₅Zr₀.₅O₂ from interface 1", "bonds_angstrom": {"H226": 0.974, "Zr37": 2.226, "Zr33": 2.276, "Zr7": 2.356}, "iao_charge": -0.78, "O 1s shift, eV": {"HSE06": 2.19}, "change_eV": {"HSE06": 2.6}, "size_check_eV": -0.01}, {"atom": "O119", "which": "2.1 Å from the defect's centre", "place": "4.3 Å into the amorphous Hf₀.₅Zr₀.₅O₂ from interface 1", "bonds_angstrom": {"Hf34": 2.038, "Hf18": 2.088, "Hf6": 2.139}, "bond_angles_degrees": [94, 109, 115], "iao_charge": -0.76, "O 1s shift, eV": {"HSE06": 0.17}, "change_eV": {"HSE06": 0.58}, "size_check_eV": 0.04}, {"atom": "Zr9", "which": "3.9 Å from the defect's centre", "place": "6.0 Å into the amorphous Hf₀.₅Zr₀.₅O₂ from interface 1", "bonds_angstrom": {"O160": 2.027, "O163": 2.037, "O56": 2.042, "O113": 2.109, "O184": 2.134, "O204": 2.487}, "iao_charge": 1.64, "Zr 3d shift, eV": {"HSE06": 0.59, "r²SCAN": 0.52}, "change_eV": {"HSE06": 0.32, "r²SCAN": 0.29}, "size_check_eV": -0.02}, {"atom": "Hf8", "which": "4.1 Å from the defect's centre", "place": "3.3 Å into the amorphous Hf₀.₅Zr₀.₅O₂ from interface 1", "bonds_angstrom": {"O193": 1.979, "O163": 2.057, "O100": 2.067, "O91": 2.084, "O220": 2.125, "O69": 2.17}, "iao_charge": 1.51, "Hf 4f shift, eV": {"HSE06": 0.08, "r²SCAN": 0.05}, "change_eV": {"HSE06": 0.33, "r²SCAN": 0.29}, "size_check_eV": 0.01}], "near_atoms_angstrom": {"H226": [0.0, 0.0, 0.0], "O189": [0.26, 0.85, -0.4], "O119": [-1.81, -0.89, 0.68], "O181": [-0.77, -1.45, -1.75], "Zr37": [-0.25, 0.43, -2.53], "O77": [-0.83, 0.81, 2.39], "Zr33": [-0.13, 2.44, 1.17], "O107": [-2.1, 1.88, 0.32], "O224": [2.91, 0.7, 0.53], "O184": [2.28, -0.55, -1.95], "O73": [-2.24, 0.54, -2.03], "O163": [1.11, -2.87, -0.17], "Zr7": [2.33, 1.64, -1.19], "O193": [0.02, -2.05, 2.54], "Hf18": [-2.81, -1.27, -1.11], "O219": [1.36, 3.09, -0.14], "Hf6": [-2.91, 0.56, 1.8], "Zr9": [2.89, -2.38, -1.03], "Hf8": [0.88, -3.63, 1.72]}, "PBEsol's initial-state changes of the near atoms' lines, with no hole, eV": {"O189 1s": 1.63, "O119 1s": 0.54, "O181 1s": 0.33, "Zr37 3d": 0.43, "O77 1s": 0.3, "Zr33 3d": 0.44, "O107 1s": 1.55, "O224 1s": 0.45, "O184 1s": 0.41, "O73 1s": 0.34, "O163 1s": 0.29, "Zr7 3d": 0.56, "O193 1s": 0.31, "Hf18 4f": 0.37, "O219 1s": 0.37, "Hf6 4f": 0.26}}, {"charge": "+1", "net_spin_moment_mu_B": 0, "Fermi levels at which our DFT code's HSE06 has it lowest of the charges that stayed at the defect, in eV over the valence edge of amorphous Hf₀.₅Zr₀.₅O₂ where that layer comes nearest, in a gap of 5.31 eV": [0.25, 3.93], "place": "4.6 Å into the amorphous Hf₀.₅Zr₀.₅O₂ from interface 1", "new_bonds_angstrom": {"O119–H226": 0.97}, "atoms_with_a_hole": [{"atom": "O189", "which": "2.2 Å from the defect's centre", "place": "5.6 Å into the amorphous Hf₀.₅Zr₀.₅O₂ from interface 1", "bonds_angstrom": {"Zr37": 2.055, "Zr33": 2.15, "Zr7": 2.16}, "bond_angles_degrees": [94, 102, 137], "iao_charge": -0.8, "O 1s shift, eV": {"HSE06": -0.17, "r²SCAN": -0.16, "PBEsol": -0.15}, "parts_of_PBEsol's_shift_eV": {"initial_state": -0.05, "final_state": -0.1}, "change_eV": {"HSE06": 0.25, "r²SCAN": 0.23, "PBEsol": 0.22}, "parts_of_PBEsol's_change_eV": {"initial_state": 0.28, "final_state": -0.06}, "size_check_eV": 0.0}, {"atom": "O119", "which": "bonded to the added H", "place": "4.4 Å into the amorphous Hf₀.₅Zr₀.₅O₂ from interface 1", "bonds_angstrom": {"H226": 0.969, "Hf34": 2.15, "Hf18": 2.176, "Hf6": 2.355}, "iao_charge": -0.72, "O 1s shift, eV": {"HSE06": 2.17, "r²SCAN": 2.18, "PBEsol": 2.02}, "parts_of_PBEsol's_shift_eV": {"initial_state": 1.21, "final_state": 0.81}, "change_eV": {"HSE06": 2.58, "r²SCAN": 2.55, "PBEsol": 2.37}, "parts_of_PBEsol's_change_eV": {"initial_state": 1.66, "final_state": 0.71}, "size_check_eV": -0.02}, {"atom": "Zr9", "which": "4.4 Å from the defect's centre", "place": "6.0 Å into the amorphous Hf₀.₅Zr₀.₅O₂ from interface 1", "bonds_angstrom": {"O160": 2.029, "O56": 2.047, "O163": 2.062, "O184": 2.07, "O113": 2.129, "O204": 2.635}, "iao_charge": 1.64, "Zr 3d shift, eV": {"HSE06": 0.49, "r²SCAN": 0.45, "PBEsol": 0.43}, "parts_of_PBEsol's_shift_eV": {"initial_state": 0.5, "final_state": -0.07}, "change_eV": {"HSE06": 0.23, "r²SCAN": 0.21, "PBEsol": 0.2}, "parts_of_PBEsol's_change_eV": {"initial_state": 0.23, "final_state": -0.03}, "size_check_eV": -0.05}, {"atom": "Hf8", "which": "3.7 Å from the defect's centre", "place": "3.3 Å into the amorphous Hf₀.₅Zr₀.₅O₂ from interface 1", "bonds_angstrom": {"O193": 1.994, "O163": 2.066, "O100": 2.083, "O91": 2.085, "O220": 2.102, "O69": 2.148}, "iao_charge": 1.52, "Hf 4f shift, eV": {"HSE06": -0.02, "r²SCAN": -0.02, "PBEsol": -0.03}, "parts_of_PBEsol's_shift_eV": {"initial_state": -0.12, "final_state": 0.09}, "change_eV": {"HSE06": 0.23, "r²SCAN": 0.22, "PBEsol": 0.2}, "parts_of_PBEsol's_change_eV": {"initial_state": 0.22, "final_state": -0.02}, "size_check_eV": -0.01}], "near_atoms_angstrom": {"H226": [0.0, 0.0, 0.0], "O119": [-0.9, -0.32, 0.17], "O189": [1.18, 1.53, -0.95], "O77": [-0.05, 1.34, 1.92], "O181": [0.0, -0.87, -2.23], "O193": [0.81, -1.46, 2.11], "Hf18": [-2.05, -0.72, -1.63], "Hf34": [-1.22, -1.74, 1.74], "O107": [-1.22, 2.49, -0.11], "Hf6": [-2.1, 1.34, 1.34], "O163": [1.9, -2.3, -0.62], "Zr33": [0.67, 2.94, 0.6], "O73": [-1.46, 1.1, -2.48], "Zr37": [0.54, 1.08, -2.85], "O171": [-3.25, 0.6, -0.34], "O69": [-0.32, -3.32, 0.51], "O98": [-2.86, -0.54, 1.95], "Hf8": [1.67, -3.05, 1.29], "Zr9": [3.73, -1.76, -1.39]}, "PBEsol's initial-state changes of the near atoms' lines, with no hole, eV": {"O119 1s": 1.66, "O189 1s": 0.28, "O77 1s": 0.26, "O181 1s": 0.23, "O193 1s": 0.25, "Hf18 4f": 0.36, "Hf34 4f": 0.43, "O107 1s": 0.21, "Hf6 4f": 0.27, "O163 1s": 0.15, "Zr33 3d": 0.17, "O73 1s": 0.17, "Zr37 3d": 0.21, "O171 1s": 0.19, "O69 1s": 0.09, "O98 1s": 0.34}}, {"charge": "−1", "net_spin_moment_mu_B": 0, "Fermi levels at which our DFT code's HSE06 has it lowest of the charges that stayed at the defect, in eV over the valence edge of amorphous Hf₀.₅Zr₀.₅O₂ where that layer comes nearest, in a gap of 5.31 eV": [3.94, 5.18], "place": "3.0 Å into the amorphous Hf₀.₅Zr₀.₅O₂ from interface 1", "new_bonds_angstrom": {"Zr1–H226": 2.06, "Zr23–H226": 1.97, "Hf28–O89": 2.45, "Zr33–H226": 2.43}, "atoms_with_a_hole": [{"atom": "O189", "which": "2.8 Å from the defect's centre", "place": "5.6 Å into the amorphous Hf₀.₅Zr₀.₅O₂ from interface 1", "bonds_angstrom": {"Zr37": 2.017, "Zr33": 2.112, "Zr7": 2.125}, "bond_angles_degrees": [96, 104, 143], "iao_charge": -0.75, "O 1s shift, eV": {"HSE06": -0.62, "r²SCAN": -0.6, "PBEsol": -0.56}, "parts_of_PBEsol's_shift_eV": {"initial_state": -0.49, "final_state": -0.07}, "change_eV": {"HSE06": -0.21, "r²SCAN": -0.2, "PBEsol": -0.19}, "parts_of_PBEsol's_change_eV": {"initial_state": -0.17, "final_state": -0.02}, "size_check_eV": -0.01}, {"atom": "O119", "which": "3.5 Å from the defect's centre", "place": "4.4 Å into the amorphous Hf₀.₅Zr₀.₅O₂ from interface 1", "bonds_angstrom": {"Hf34": 2.001, "Hf18": 2.035, "Hf6": 2.214}, "bond_angles_degrees": [96, 108, 117], "iao_charge": -0.74, "O 1s shift, eV": {"HSE06": -0.58, "r²SCAN": -0.53, "PBEsol": -0.51}, "parts_of_PBEsol's_shift_eV": {"initial_state": -0.61, "final_state": 0.1}, "change_eV": {"HSE06": -0.17, "r²SCAN": -0.16, "PBEsol": -0.16}, "parts_of_PBEsol's_change_eV": {"initial_state": -0.16, "final_state": 0.0}, "size_check_eV": -0.01}, {"atom": "Zr9", "which": "4.5 Å from the defect's centre", "place": "6.1 Å into the amorphous Hf₀.₅Zr₀.₅O₂ from interface 1", "bonds_angstrom": {"O160": 2.014, "O163": 2.03, "O56": 2.051, "O184": 2.088, "O113": 2.135, "O204": 2.47}, "iao_charge": 1.62, "Zr 3d shift, eV": {"HSE06": 0.1, "r²SCAN": 0.08, "PBEsol": 0.08}, "parts_of_PBEsol's_shift_eV": {"initial_state": 0.1, "final_state": -0.02}, "change_eV": {"HSE06": -0.17, "r²SCAN": -0.16, "PBEsol": -0.15}, "parts_of_PBEsol's_change_eV": {"initial_state": -0.17, "final_state": 0.02}, "size_check_eV": 0.04}, {"atom": "Hf8", "which": "4.0 Å from the defect's centre", "place": "3.3 Å into the amorphous Hf₀.₅Zr₀.₅O₂ from interface 1", "bonds_angstrom": {"O193": 1.974, "O163": 2.049, "O100": 2.071, "O91": 2.073, "O220": 2.1, "O69": 2.169}, "iao_charge": 1.5, "Hf 4f shift, eV": {"HSE06": -0.42, "r²SCAN": -0.4, "PBEsol": -0.38}, "parts_of_PBEsol's_shift_eV": {"initial_state": -0.5, "final_state": 0.12}, "change_eV": {"HSE06": -0.17, "r²SCAN": -0.16, "PBEsol": -0.15}, "parts_of_PBEsol's_change_eV": {"initial_state": -0.16, "final_state": 0.01}, "size_check_eV": 0.04}], "near_atoms_angstrom": {"H226": [0.0, 0.0, 0.0], "Zr23": [-0.91, -0.64, 1.63], "Zr1": [1.9, 0.64, 0.49], "O77": [-2.17, 0.5, 0.43], "O47": [1.18, -0.79, 1.79], "O215": [0.35, 2.26, 0.4], "O224": [1.78, 0.24, -1.55], "Zr33": [-1.28, 1.84, -0.95], "O193": [-1.12, -2.44, 0.56], "O189": [-0.77, 0.59, -2.58], "O161": [-0.77, 0.85, 2.89], "O219": [0.33, 2.75, -2.11], "O119": [-2.99, -1.31, -1.33], "O43": [3.32, -1.18, 0.34], "Zr7": [1.14, 1.28, -3.2], "O210": [2.69, 1.86, 1.8], "Zr19": [2.39, -2.43, 1.74], "Hf8": [-0.27, -4.01, -0.28], "Zr9": [1.75, -2.75, -3.04]}, "PBEsol's initial-state changes of the near atoms' lines, with no hole, eV": {"Zr23 3d": -0.49, "Zr1 3d": -0.23, "O77 1s": -0.32, "O47 1s": -0.4, "O215 1s": -0.43, "O224 1s": -0.2, "Zr33 3d": -0.07, "O193 1s": -0.1, "O189 1s": -0.17, "O161 1s": -0.26, "O219 1s": -0.2, "O119 1s": -0.16, "O43 1s": -0.2, "Zr7 3d": -0.18, "O210 1s": -0.32, "Zr19 3d": -0.28}}, {"charge": "−2", "net_spin_moment_mu_B": 1, "hirshfeld_spins_in_dft's_HSE06": {"Zr9": 0.64}, "place": "4.5 Å into the amorphous Hf₀.₅Zr₀.₅O₂ from interface 1", "new_bonds_angstrom": {"Hf6–O79": 2.28, "Hf8–H226": 2.2, "Zr9–O100": 2.4, "Zr9–H226": 1.94, "Hf14–O50": 2.24, "Zr17–O163": 2.2}, "broken_bonds_angstrom": {"Zr9–O204": 3.43, "Zr11–O69": 3.53, "Zr17–O78": 3.25, "Hf20–O50": 3.16, "Zr35–O43": 3.09}, "atoms_with_a_hole": [{"atom": "O189", "which": "3.1 Å from the defect's centre", "place": "5.5 Å into the amorphous Hf₀.₅Zr₀.₅O₂ from interface 1", "bonds_angstrom": {"Zr37": 2.058, "Zr33": 2.063, "Zr7": 2.127}, "bond_angles_degrees": [96, 104, 139], "iao_charge": -0.76, "O 1s shift, eV": {"HSE06": -0.61, "r²SCAN": -0.58, "PBEsol": -0.55}, "parts_of_PBEsol's_shift_eV": {"initial_state": -0.51, "final_state": -0.04}, "change_eV": {"HSE06": -0.2, "r²SCAN": -0.18, "PBEsol": -0.18}, "parts_of_PBEsol's_change_eV": {"initial_state": -0.19, "final_state": 0.01}}, {"atom": "O119", "which": "3.3 Å from the defect's centre", "place": "4.3 Å into the amorphous Hf₀.₅Zr₀.₅O₂ from interface 1", "bonds_angstrom": {"Hf34": 1.994, "Hf18": 2.015, "Hf6": 2.273}, "bond_angles_degrees": [97, 106, 117], "iao_charge": -0.73, "O 1s shift, eV": {"HSE06": -0.84, "r²SCAN": -0.78, "PBEsol": -0.73}, "parts_of_PBEsol's_shift_eV": {"initial_state": -0.82, "final_state": 0.09}, "change_eV": {"HSE06": -0.43, "r²SCAN": -0.41, "PBEsol": -0.38}, "parts_of_PBEsol's_change_eV": {"initial_state": -0.37, "final_state": -0.01}}, {"atom": "Zr9", "which": "bonded to the added H", "place": "5.5 Å into the amorphous Hf₀.₅Zr₀.₅O₂ from interface 1", "bonds_angstrom": {"H226": 1.942, "O56": 2.126, "O160": 2.131, "O184": 2.346, "O100": 2.401, "O113": 2.474, "O163": 2.674}, "iao_charge": 1.25, "Zr 3d shift, eV": {"HSE06": -1.74, "r²SCAN": -1.5, "PBEsol": -1.19}, "parts_of_PBEsol's_shift_eV": {"initial_state": -0.49, "final_state": -0.7}, "change_eV": {"HSE06": -2.01, "r²SCAN": -1.73, "PBEsol": -1.42}, "parts_of_PBEsol's_change_eV": {"initial_state": -0.76, "final_state": -0.66}}, {"atom": "Hf8", "which": "bonded to the added H", "place": "3.4 Å into the amorphous Hf₀.₅Zr₀.₅O₂ from interface 1", "bonds_angstrom": {"O163": 2.019, "O193": 2.033, "O91": 2.102, "O100": 2.141, "O69": 2.187, "H226": 2.196, "O220": 2.223}, "iao_charge": 1.45, "Hf 4f shift, eV": {"HSE06": -1.24, "r²SCAN": -1.2, "PBEsol": -1.12}, "parts_of_PBEsol's_shift_eV": {"initial_state": -0.7, "final_state": -0.42}, "change_eV": {"HSE06": -0.99, "r²SCAN": -0.96, "PBEsol": -0.88}, "parts_of_PBEsol's_change_eV": {"initial_state": -0.36, "final_state": -0.52}}], "near_atoms_angstrom": {"H226": [0.0, 0.0, 0.0], "Zr9": [1.53, -0.62, -1.02], "Hf8": [-0.57, -1.82, 1.09], "O100": [1.51, -1.37, 1.26], "O163": [-0.67, -2.14, -0.9], "O193": [-1.41, -0.28, 2.11], "O184": [0.99, 1.23, -2.36], "O181": [-1.91, 0.26, -2.28], "O189": [-0.78, 2.82, -1.01], "O119": [-3.13, 0.92, 0.14], "O47": [0.76, 1.39, 2.89], "O224": [1.93, 2.73, 0.04], "O160": [3.4, 0.28, -0.55], "O69": [-2.72, -2.09, 0.75], "Zr11": [-1.71, -1.7, -2.6], "O56": [1.81, -2.64, -1.64], "Zr19": [2.03, -0.33, 3.09]}, "PBEsol's initial-state changes of the near atoms' lines, with no hole, eV": {"Zr9 3d": -0.76, "Hf8 4f": -0.36, "O100 1s": -0.06, "O163 1s": -0.21, "O193 1s": -0.51, "O184 1s": -0.35, "O181 1s": -0.35, "O189 1s": -0.19, "O119 1s": -0.37, "O47 1s": -0.31, "O224 1s": 0.01, "O160 1s": -0.43, "O69 1s": -0.7, "Zr11 3d": -0.89, "O56 1s": -0.1, "Zr19 3d": -0.36}}], "agreement_of_the_functionals_on_the_changes": {"margin": 0.1, "all methods": {"on_each_atom's_sign": {"agree": 14, "disagree": 0}, "on_each_pair's_order": {"agree": 71, "disagree": 0, "too_close_to_tell": 20}}, "r²SCAN against HSE06": {"on_each_atom's_sign": {"agree": 14, "disagree": 0}, "on_each_pair's_order": {"agree": 71, "disagree": 0, "too_close_to_tell": 20}, "mean_difference": 0.0171, "mean_absolute_difference_as_percent_of_the_mean_size": 6.5, "mean_absolute_difference_in_changes_between_atoms_as_percent_of_their_mean_size": 6.6}, "PBEsol against HSE06": {"on_each_atom's_sign": {"agree": 12, "disagree": 0}, "on_each_pair's_order": {"agree": 53, "disagree": 0, "too_close_to_tell": 13}, "mean_difference": 0.045, "mean_absolute_difference_as_percent_of_the_mean_size": 14.9, "mean_absolute_difference_in_changes_between_atoms_as_percent_of_their_mean_size": 15.9}}, "median minutes for one hole on 32 CPUs, with each functional starting from the last one's orbitals": {"PBEsol": 5.1, "r²SCAN": 5.2, "HSE06": 27.0}, "run_times": ["single points of the ground state in VASP, in PBEsol, then r²SCAN, then HSE06, 5 runs (225 to 226 atoms): 2,188 to 6,018 s each on 32 vCPUs (AMD EPYC).", "single points with a core hole in VASP, in PBEsol, then r²SCAN, then HSE06, 30 runs (225 to 226 atoms): 1,465 to 8,817 s each on 32 vCPUs (AMD EPYC, Intel Xeon).", "single points with a core hole in VASP, in PBEsol, then r²SCAN (226 atoms): 799 s on 32 vCPUs (Intel Xeon)."]}